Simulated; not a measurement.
{"formula": "Ni3Ir", "space_group": "Pm-3m", "property": "electric field gradients and quadrupole couplings", "method": {"name": "r²SCAN", "program": "our DFT code", "known_error": "In our tests on 74 crystals, none a known magnet or with a U, 83 quadrupole couplings lay typically 10% from the measured ones, but small ones can be far off, and in four salts with nearly degenerate d orbitals Fe's Mössbauer splittings were mostly 1.6 to 3 times too large."}, "notes": ["The gradients are for atoms at rest. Vzz is the tensor's principal value of largest size. A coupling is the size of eQVzz/h, for the isotope's tabulated quadrupole moment Q (Stone, IAEA, INDC(NDS)-0833, 2021).", "Spin–orbit coupling is left out, which can move the gradients at and beside Ir. In our tests it moved some heavy elements' by next to nothing, and Bi's in Bi₂Se₃ by over half.", "The gradient at Ni is less sure than the known error says. In our repeats of gradients over 0.3 × 10²¹ V/m² that passed our other checks, our DFT code's and VASP's sizes differed by over a quarter at 17 of 48 sites of Ni and 12 of 44 of Ir, against 4% of all others.", "The gradients are those of the magnetic state, whose order, uneven filling of the orbitals or slight distortion can give a site a gradient or an asymmetry that the structure's symmetry forbids. Where it makes a site's atoms differ, the largest is given. An NQR line leaves out the hyperfine field of that order, which would split it.", "The remaining notes are on the crystal's structure and ground state.", "r²SCAN can give a metal moments that are too large, or that the real one lacks, and can choose the wrong order."], "structure": {"cell": {"a": 3.598}, "sites": [["Ni", "3c", 0, 0.5, 0.5], ["Ir", "1a", 0, 0, 0]], "relaxed_in": "r²SCAN", "starting_structure": "a calculated one from the Alexandria database"}, "values": {"sites": {"Ni": {"Vzz_1e21_V_per_m2": 2.23, "asymmetry": 0.0, "Vzz_axis": "along ⟨100⟩", "isotope": "61Ni", "quadrupole_coupling_size_MHz": 8.75, "highest_NQR_line_MHz": 4.37}, "Ir": {"Vzz_1e21_V_per_m2": 0.0}}}, "ground_state": {"method": "r²SCAN", "program": "our DFT code", "energy_above_hull_meV_per_atom": 51, "magnetic_order": "ferromagnetic"}, "repeats": [{"of": "a calculation of field gradients", "report": ["Electric field gradients at Ni, by VASP in r²SCAN, for the crystal at rest. Vzz is the tensor's principal value of largest size, in 10²¹ V/m², and η its asymmetry. C_Q is the size of eQVzz/h, for ⁶¹Ni, which has spin 3/2 and Q = +162 mb. Every atom is held where it was in our DFT code's calculation of the field gradients.", "Ni: Vzz = +2.45 along ⟨100⟩ and η = 0, so ⁶¹Ni has C_Q = 9.61 MHz and its NQR line at 4.81 MHz.", "Among this site's atoms, Vzz lies along 3 different directions.", "Vzz at other sites: Ir 0 by symmetry.", "Spin–orbit coupling is left out, which can move the gradients at and beside Ir.", "In our tests in r²SCAN, gradients of over 10²¹ V/m² differed between the two codes by 2.5% in the median, and by 14% or more at one site in ten.", "The number of sites follows from the structure, which the repeat holds, so it isn't checked."]}], "notes_on_the_results": {"notes": ["Among the atoms of Ni, Vzz lies along 3 different directions.", "By Löwdin's projections, Ni's d orbitals hold 8.73 electrons, and dxy + dx²−y² − (dxz + dyz)/2 − dz² is −0.03, with z along the axis of Vzz. These counts move charge from anions to cations, so they compare only between sites with like neighbours, and to about 0.03 electron. A positive imbalance makes Vzz more positive, but uneven p orbitals, which aren't counted, often outweigh it.", "The remaining notes are on the crystal's structure and ground state.", "Another structure of this formula, one from Alexandria in space group Pnma, lies 36 meV per atom below the crystal."]}, "run_times": {"this_property": ["Our DFT code, r²SCAN single point with electric field gradients (4 atoms, 21,296 k-points, spin-polarised): 60 s on 16 vCPUs (Intel Xeon).", "Our DFT code, r²SCAN single point with electric field gradients (4 atoms, 8,788 k-points, spin-polarised): 29 s on 4 vCPUs (AMD EPYC).", "Our DFT code, r²SCAN single point (4 atoms, 4,394 k-points, spin-polarised): 71 s on 4 vCPUs (Intel Xeon).", "Together these used 23 vCPU-minutes."]}}